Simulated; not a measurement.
{"formula": "Rh3IrZn2", "space_group": "P4/mmm", "property": "Bader charges", "method": {"name": "r²SCAN, with Bader's analysis of the density", "program": "our DFT code", "known_error": "In our tests on over 100 crystals, our DFT code's and VASP's mean charges of an element differed by 0.01 e in the median, and by about 0.3 e at most, in perchlorates, where our DFT code's match a calculation with all the electrons."}, "notes": ["Sites are numbered by element in the order of the structure's list, and are given only where an element's atoms differ by 0.05 e or more.", "A Bader charge is not an oxidation state: in a salt it's usually smaller, and in an alloy it also counts how the atoms share the space.", "Our own script averages the atoms' charges, and gives any maximum of the density on a bond between two like atoms of a non-metal or metalloid to those atoms.", "Electrons between the atoms, as in an electride, count as an atom's unless the density has a maximum there.", "The values leave out spin–orbit coupling."], "structure": {"cell": {"a": 2.772, "c": 10.594}, "sites": [["Rh", "1a", 0, 0, 0], ["Rh", "2g", 0, 0, 0.3276], ["Ir", "1d", 0.5, 0.5, 0.5], ["Zn", "2h", 0.5, 0.5, 0.1602]], "relaxed_in": "r²SCAN", "starting_structure": "a calculated one from the Alexandria database"}, "values": {"mean_charges_e": {"Rh": -0.26, "Ir": -0.05, "Zn": 0.42}, "charges_of_unlike_sites_e": {"Rh1": -0.46, "Rh2": -0.16}, "mean_basin_volumes_Å3": {"Rh": 15.0, "Ir": 15.0, "Zn": 10.7}}, "ground_state": {"method": "r²SCAN", "program": "our DFT code", "energy_above_hull_meV_per_atom": 62, "magnetic_order": "none"}, "run_times": {"this_property": ["Our DFT code, r²SCAN single point with Bader charges (6 atoms, 1,014 k-points): 19 s on 4 vCPUs (AMD EPYC)."]}}